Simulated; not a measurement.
{"formula": "Ca2Cd3O5", "space_group": "C2/m", "property": "relaxed structure and formation energy", "method": {"name": "r²SCAN", "program": "dft", "known_error": "On oxides and halides in our tests, it missed measured formation enthalpies by 0.07 eV per atom and volumes by 1% on average. Its competing phases and elements may have used any of our builds. Put on one zero, their energies agreed within 0.13 meV per atom in nine of ten, but about one magnetic run in fifty ended in another state."}, "notes": ["A learned potential took the relaxation's first steps, and DFT finished it. No distortion of lower symmetry was looked for, except any that an order of spins or orbitals brings, so the crystal may be unstable against one.", "The hull is built from a list of measured and predicted phases of these elements, in the same method. Most of those were relaxed by a learned potential and then loosely by DFT, which in a few left the potential's cell as it was.", "A label such as Ca1 counts that element's sites, in the structure's order.", "The formation energy is relative to fcc Ca, hcp Cd and O₂ molecules.", "Our list of phases has no other structure of this formula, so none was compared.", "The gap of an oxide of Zn, Cd, In or tetravalent Sn in r²SCAN is often half the real one."], "structure": {"cell": {"a": 10.53, "b": 4.754, "c": 10.612, "beta": 90.05}, "sites": [["Ca", "4i", 0.0507, 0, 0.3499], ["Ca", "4i", 0.1503, 0, 0.0497], ["Cd", "4i", 0.2476, 0, 0.7487], ["Cd", "4i", 0.3492, 0, 0.4496], ["Cd", "4i", 0.4513, 0, 0.1507], ["O", "4i", 0.0491, 0, 0.8502], ["O", "4i", 0.1503, 0, 0.5501], ["O", "4i", 0.2522, 0, 0.2497], ["O", "4i", 0.3499, 0, 0.949], ["O", "4i", 0.4489, 0, 0.6492]], "relaxed_in": "r²SCAN", "before_relaxation": {"source": "a calculated one from the Open Quantum Materials Database", "space_group": "C2/m", "cell": {"a": 10.598, "b": 4.767, "c": 10.607, "beta": 90.25}, "sites": [["Ca", "4i", 0.0504, 0, 0.3497], ["Ca", "4i", 0.1502, 0, 0.0492], ["Cd", "4i", 0.2474, 0, 0.7492], ["Cd", "4i", 0.3486, 0, 0.4498], ["Cd", "4i", 0.4511, 0, 0.1506], ["O", "4i", 0.0473, 0, 0.8512], ["O", "4i", 0.1486, 0, 0.5505], ["O", "4i", 0.2502, 0, 0.2498], ["O", "4i", 0.3483, 0, 0.9501], ["O", "4i", 0.4493, 0, 0.6496]]}}, "values": {"formation_energy_eV_per_atom": -2.057, "energy_above_hull_meV_per_atom": 0, "cohesive_energy_eV_per_atom": 4.22, "band_gap_eV": 1.51, "gap_is_direct": false, "least_direct_gap_eV": 1.91, "density_g_per_cm3": 6.22, "volume_Å3_per_atom": 13.28, "magnetic_order": "none", "dimensions_of_bonding": 3, "is_polar": false, "nearest_neighbours_Å": {"Cd–O": 2.34, "Ca–O": 2.35}, "neighbours": {"Ca1 and Ca2": "6 O at 2.35 to 2.38 Å [CaO₆ octahedron]", "Cd1, Cd2 and Cd3": "6 O at 2.34 to 2.39 Å [CdO₆ octahedron]", "O1 and O4": "3 Cd at 2.35 to 2.39 Å and 3 Ca at 2.35 to 2.38 Å", "O2, O3 and O5": "4 Cd at 2.34 to 2.38 Å and 2 Ca at 2.37 to 2.38 Å"}, "shortest_distances_of_other_pairs_Å": {"Ca–Cd": 3.31, "Cd–Cd": 3.33, "Ca–Ca": 3.34}, "lowest_mixture_of_other_formulas": [{"formula": "CaCd2O3", "space_group": "Immm", "share_of_atoms": 0.75, "formation_energy_eV_per_atom": -1.926, "structure_is_from": "Alexandria"}, {"formula": "Ca3Cd2O5", "space_group": "C2/m", "share_of_atoms": 0.25, "formation_energy_eV_per_atom": -2.449, "structure_is_from": "OQMD"}], "energy_above_that_mixture_meV_per_atom": -1}, "notes_on_the_results": {"notes": ["Through its 6 O, Ca1 shares edges with 2 Ca and 10 Cd, and corners with 3 Ca (Ca–O–Ca 179 to 180°) and 3 Cd. Through its 6 O, Ca2 shares edges with 4 Ca and 8 Cd, and corners with 3 Ca (Ca–O–Ca 179 to 180°) and 3 Cd. Through its 6 O, Cd1 shares edges with 6 Ca and 6 Cd, and corners with 2 Ca and 4 Cd (Cd–O–Cd 179 to 180°). Through its 6 O, Cd2 shares edges with 5 Ca and 7 Cd, and corners with 2 Ca and 4 Cd (Cd–O–Cd 180°). Through its 6 O, Cd3 shares edges with 7 Ca and 5 Cd, and corners with 2 Ca and 4 Cd (Cd–O–Cd 180°).", "The relaxed crystal is itself among the listed phases, one from OQMD.", "No moments survive from a start with parallel spins.", "The band gap is indirect, from a point near k = (0, 0.56, 0.5) to Γ. The least direct gap lies at Γ. Here k is in the reciprocal axes of the conventional cell."]}, "run_times": {"relaxation_and_ground_state": ["The learned potential PET-MAD, first guess at the structure, which DFT may not use (20 atoms): 10 s on 4 vCPUs (AMD EPYC).", "r²SCAN single point (20 atoms, 50 k-points, spin-polarised): 52 s on 4 vCPUs (AMD EPYC).", "r²SCAN single point (20 atoms, 160 k-points): 10 s on 16 vCPUs (Intel Xeon).", "r²SCAN relaxation (20 atoms, 50 k-points, 4 steps): 14 s on 16 vCPUs (Intel Xeon).", "r²SCAN single point with band energies (20 atoms, 50 k-points, bands at 61 k-points): 20 s on 16 vCPUs (Intel Xeon).", "r²SCAN single point with band energies, 2 runs (20 atoms, 50 k-points): 32 s (bands at 15 k-points) and 45 s (bands at 22 k-points) on 4 vCPUs (AMD EPYC).", "Together these used 21 vCPU-minutes."]}}